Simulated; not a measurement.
{"formula": "LaPtZn2Si", "space_group": "Imm2", "property": "relaxed structure and formation energy", "method": {"name": "r²SCAN", "program": "dft", "known_error": "On alloys and other crystals with few anions or none in our tests, it missed measured formation enthalpies by 0.05 eV per atom and volumes by 1.5% on average. Its competing phases and elements may have used any of our builds. Put on one zero, their energies agreed within 0.13 meV per atom in nine of ten, but about one magnetic run in fifty ended in another state."}, "notes": ["A learned potential took the relaxation's first steps, and DFT finished it. No distortion of lower symmetry was looked for, except any that an order of spins or orbitals brings, so the crystal may be unstable against one.", "The values with spin–orbit coupling rest on a further run, with no atom moved. All the others leave it out.", "The hull is built from a list of measured and predicted phases of these elements, in the same method. Most of those were relaxed by a learned potential and then loosely by DFT, which in a few left the potential's cell as it was.", "In our tests the cohesive energies of 22 transition metals missed by 0.4 eV per atom on average, and a compound carries its elements' errors in proportion.", "The states at the Fermi level are averaged over about 0.1 eV.", "A label such as Zn1 counts that element's sites, in the structure's order.", "The formation energy is relative to double hcp La, fcc Pt, hcp Zn and diamond Si.", "Our list of phases has no other structure of this formula, so none was compared."], "values": {"formation_energy_eV_per_atom": -0.741, "energy_above_hull_meV_per_atom": 73, "cohesive_energy_eV_per_atom": 4.19, "band_gap_eV": 0.0, "states_at_fermi_level_per_eV_per_atom": 0.47, "unenhanced_sommerfeld_coefficient_mJ_per_K2_per_mol_of_atoms": 1.11, "density_g_per_cm3": 8.72, "volume_Å3_per_atom": 18.76, "magnetic_order": "none", "formation_energy_with_spin_orbit_eV_per_atom": -0.733, "band_gap_with_spin_orbit_eV": 0.0, "states_at_fermi_level_with_spin_orbit_per_eV_per_atom": 0.48, "dimensions_of_bonding": 3, "is_polar": true, "nearest_neighbours_Å": {"Pt–Si": 2.44, "Zn–Si": 2.47, "La–Pt": 3.24}, "neighbours": {"La": "4 Pt (2 at 3.24 and 2 at 3.43 Å), 8 Zn (4 at 3.26, 2 at 3.33 and 2 at 3.34 Å) and 4 Si at 3.28 Å [1 more Si at 3.85 Å]", "Pt": "2 Si at 2.44 Å, 6 Zn (2 at 2.60 and 4 at 3.03 Å) and 4 La (2 at 3.24 and 2 at 3.43 Å)", "Zn1": "1 Si at 2.47 Å, 2 Zn at 2.54 Å, 2 Pt at 2.60 Å and 4 La at 3.26 Å", "Zn2": "2 Si at 2.50 Å, 2 Zn at 2.54 Å, 4 Pt at 3.03 Å and 4 La (2 at 3.33 and 2 at 3.34 Å)", "Si": "2 Pt at 2.44 Å, 3 Zn (1 at 2.47 and 2 at 2.50 Å) and 4 La at 3.28 Å [1 more La at 3.85 Å]"}, "lowest_mixture_of_other_formulas": [{"formula": "La2Zn17", "space_group": "R-3m", "share_of_atoms": 0.362, "formation_energy_eV_per_atom": -0.298, "structure_is_from": "the Materials Project"}, {"formula": "LaPtSi", "space_group": "I4_1md", "share_of_atoms": 0.295, "formation_energy_eV_per_atom": -1.249, "structure_is_from": "the Materials Project"}, {"formula": "La2Pt3ZnSi4", "space_group": "P-4m2", "share_of_atoms": 0.254, "formation_energy_eV_per_atom": -1.071, "structure_is_from": "Alexandria"}, {"formula": "LaPt2Zn4", "space_group": "P4_2/mnm", "share_of_atoms": 0.089, "formation_energy_eV_per_atom": -0.74, "structure_is_from": "Alexandria"}], "energy_above_that_mixture_meV_per_atom": 73}, "structure": {"cell": {"a": 4.284, "b": 4.282, "c": 10.229}, "sites": [["La", "2a", 0, 0, 0], ["Pt", "2b", 0, 0.5, 0.2381], ["Zn", "2a", 0, 0, 0.3823], ["Zn", "2b", 0, 0.5, 0.7497], ["Si", "2a", 0, 0, 0.6238]], "relaxed_in": "r²SCAN", "before_relaxation": {"source": "a calculated one from the Alexandria database", "space_group": "Imm2", "cell": {"a": 4.28, "b": 4.301, "c": 10.355}, "sites": [["La", "2a", 0, 0, 0], ["Pt", "2b", 0, 0.5, 0.2361], ["Zn", "2a", 0, 0, 0.3816], ["Zn", "2b", 0, 0.5, 0.7474], ["Si", "2a", 0, 0, 0.62]]}}, "notes_on_the_results": {"notes": ["No lower state came from starting with parallel or opposed spins."]}, "run_times": {"relaxation_and_ground_state": ["The learned potential PET-MAD, first guess at the structure, which DFT may not use (5 atoms): 13 s on 4 vCPUs (AMD EPYC).", "r²SCAN single point, 9 runs: from 7 s (5 atoms, 432 k-points, light settings) to 25 s (10 atoms, 160 k-points, spin-polarised, light settings) on 4 vCPUs (AMD EPYC), summing to 2.1 min.", "r²SCAN single point, 3 runs (10 atoms, spin-polarised, light settings): from 14 s (216 k-points) to 14 s (256 k-points) on 16 vCPUs (AMD EPYC), summing to 42 s.", "r²SCAN relaxation (5 atoms, 392 k-points, 6 steps): 21 s on 4 vCPUs (AMD EPYC).", "r²SCAN relaxation (5 atoms, 960 k-points, 4 steps): 12 s on 16 vCPUs (AMD EPYC).", "r²SCAN single point with band energies (5 atoms, 480 k-points, bands at 348 k-points): 22 s on 4 vCPUs (AMD EPYC).", "r²SCAN single point with density of states (5 atoms, 243 k-points, 1,944-point k-mesh for the density of states): 16 s on 4 vCPUs (AMD EPYC).", "r²SCAN+SOC single point with density of states (5 atoms, 243 k-points, 1,944-point k-mesh for the density of states): 25 s on 16 vCPUs (AMD EPYC).", "Together these used 34 vCPU-minutes."]}}